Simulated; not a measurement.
{"formula": "Sr3Al2P4", "space_group": "C2/c", "property": "lattice thermal conductivity", "of": {"temperature_K": 600}, "method": {"name": "the phonons' Boltzmann equation with three-phonon, four-phonon and isotope scattering, and wave-like tunnelling between branches, on forces from r²SCAN", "program": "The DFT code, phono3py 4.13 and FourPhonon 1.3, with our own scripts for the force constants", "known_error": "In our test of r²SCAN near 300 K on 44 crystals that are bonded in three dimensions, it lay typically 13% above single crystals' measured values and 50% above polycrystals', and one in ten was off by a factor of 2."}, "notes": ["The crystal is taken as perfectly ordered, and any mixing of its elements on one kind of site, as in a solid solution, would usually lower the conductivity, and greatly if their masses differ widely.", "The conductivity is a mean over directions, for the perfect lattice as it is at 0 K, whether or not that survives to this temperature.", "The force constants were fitted to the forces in 78 randomly displaced supercells, with Born charges found by perturbation theory with r²SCAN.", "The strongest bonds set the cubic forces' share, which says little of a loosely held atom.", "The carriers' medians are weighted by the heat that each mode carries, and that of the free path needn't be the product of the other two. These medians follow whichever modes still carry the heat, so more scattering can raise them.", "Branches are counted from the lowest at each wavevector.", "The phonons' mesh has 350 wavevectors, and a listed mode's share of the heat is that of all its equivalent wavevectors together. The modes nearest Γ also stand for the longer waves that the mesh misses, so their shares, and those of the lowest frequencies, depend on the mesh.", "Tunnelling between branches is in the conductivity, and is left out of the shares of the heat and of the medians.", "The grains' walls are taken to scatter every phonon. The values by axis within one grain have the bulk crystal's tunnelling.", "An element's sites are numbered in the order in which the structure lists them.", "Wavevectors q are in the reciprocal axes of the conventional cell.", "The remaining notes are on the crystal's structure and ground state.", "The gap in r²SCAN is typically 20 to 30% too narrow, by our tests."], "caution": "The crystal's structure or ground state is in some doubt; see the notes after the results.", "structure": {"cell": {"a": 13.199, "b": 10.184, "c": 6.682, "beta": 91.21}, "sites": [["Sr", "4e", 0, 0.0983, 0.25], ["Sr", "8f", 0.1226, 0.3692, 0.5427], ["Al", "8f", 0.2051, 0.1231, 0.9197], ["P", "8f", 0.1186, 0.3225, 0.0237], ["P", "8f", 0.1608, 0.0789, 0.5789]], "relaxed_in": "r²SCAN", "starting_structure": "a calculated one from the Materials Project"}, "values": {"conductivity_W_per_m_K": 1.3, "conductivity_by_axis_W_per_m_K": {"a": 1.4, "b": 1.4, "c": 1.2}, "isotopically_pure_conductivity_W_per_m_K": 1.3, "conductivity_in_100_nm_grains_W_per_m_K": 1.0, "conductivity_by_axis_within_one_100_nm_grain_W_per_m_K": {"a": 1.0, "b": 1.1, "c": 0.94}, "frequency_below_which_heat_is_carried_in_100_nm_grains_cm-1": {"50%": 47, "90%": 175}, "percent_of_heat_by_the_lowest_three_branches_in_100_nm_grains": 68, "lattice_thermal_diffusivity_mm2_per_s": 0.83, "isochoric_heat_capacity_MJ_per_m3_K": 1.62, "heat_carriers": {"median_free_path_nm": 28, "median_speed_km_per_s": 3.0, "median_lifetime_ps": 7.8, "percent_of_heat_capacity_that_carries_half_the_heat": 0.33}, "frequency_below_which_heat_is_carried_cm-1": {"50%": 42, "90%": 123}, "percent_of_heat_by_frequency_cm-1": {"0 to 25": 21, "25 to 50": 43, "50 to 75": 15, "75 to 100": 6, "100 to 125": 5, "125 to 150": 2, "150 to 175": 1, "175 to 200": 2, "200 to 225": 1, "over 225": 4}, "percent_of_heat_by_branch": {"1": 24, "2": 29, "3": 22, "4": 2, "5": 2, "6": 1, "7 to 54": 19}, "modes_that_carry_the_most_heat": [{"branch": 1, "at": "q = (1/5, 0, 0)", "equivalent_wavevectors": 2, "frequency_cm-1": 15, "speed_km_per_s": 3.5, "lifetime_ps": 60, "percent_of_heat": 4.8}, {"branch": 1, "at": "q = (0, 0, 1/7)", "equivalent_wavevectors": 2, "frequency_cm-1": 20, "speed_km_per_s": 3.5, "lifetime_ps": 28, "percent_of_heat": 3.5}, {"branch": 3, "at": "q = (1/5, 0, 0)", "equivalent_wavevectors": 2, "frequency_cm-1": 28, "speed_km_per_s": 5.5, "lifetime_ps": 18, "percent_of_heat": 3.5}, {"branch": 3, "at": "q = (0, 1/5, 0)", "equivalent_wavevectors": 2, "frequency_cm-1": 40, "speed_km_per_s": 5.8, "lifetime_ps": 11, "percent_of_heat": 3.4}, {"branch": 3, "at": "q = (1/5, 1/5, 0)", "equivalent_wavevectors": 4, "frequency_cm-1": 47, "speed_km_per_s": 5.4, "lifetime_ps": 7.8, "percent_of_heat": 3.4}, {"branch": 2, "at": "q = (0, 1/5, 0)", "equivalent_wavevectors": 2, "frequency_cm-1": 22, "speed_km_per_s": 3.3, "lifetime_ps": 31, "percent_of_heat": 3.2}, {"branch": 2, "at": "q = (1/5, 0, 0)", "equivalent_wavevectors": 2, "frequency_cm-1": 17, "speed_km_per_s": 3.3, "lifetime_ps": 40, "percent_of_heat": 2.7}, {"branch": 3, "at": "q = (0, 1/5, 1/7)", "equivalent_wavevectors": 4, "frequency_cm-1": 51, "speed_km_per_s": 5.0, "lifetime_ps": 6.3, "percent_of_heat": 2.5}], "heat_capacity_weighted_anharmonic_linewidth_percent_of_frequency": 3.7, "cubic_forces_at_classical_thermal_displacements_percent_of_harmonic": 26, "four_phonon_percent_of_heat_carrying_phonons_scattering": 13, "tunnelling_percent_of_conductivity": 18}, "ground_state": {"method": "r²SCAN", "program": "dft", "energy_above_hull_meV_per_atom": 0, "magnetic_order": "none"}, "notes_on_the_results": {"notes": ["The conductivity would be 14% higher without four-phonon scattering, and unchanged in the relaxation-time approximation.", "Our own correction for the longest sound waves, which phono3py's mesh samples poorly, gives 16% of the conductivity.", "Tunnelling isn't calculated again for the mean values without four-phonon scattering, with one isotope of each element and in grains, but is held at 0.24 W/(m K).", "By the fitted force constants, the lowest optical mode at Γ is 62 cm⁻¹, moving the atoms mostly along c, with 98% of its kinetic energy on Sr (92% on Sr2); and the lowest mode of the waves that double the cell, at the zone-boundary point q = (1, 0, 0), is 52 cm⁻¹, moving the atoms mostly along c, with 92% of its kinetic energy on Sr (82% on Sr2 and 10% on Sr1).", "A separate calculation of its harmonic spectrum, by frozen waves, found no imaginary mode at its own wavevectors.", "The remaining notes are on the crystal's structure and ground state.", "Learned potentials relaxed some other structures of this formula and put them higher, and DFT didn't calculate them, so one may still be lower."]}, "run_times": {"this_property": ["Drawing of randomly displaced supercells: 2 s on 4 vCPUs (AMD EPYC).", "r²SCAN single point, 82 runs: from 7 s (54 atoms, 4 k-points) to 51 s (90 atoms, 12 k-points) on 16 vCPUs (AMD EPYC), summing to 24 min.", "r²SCAN DFPT permittivity and Born charges with their ground state (18 atoms, 32 k-points, further k-points of its own for the field's response): 74 s on 16 vCPUs (AMD EPYC).", "phono3py and FourPhonon, phonon Boltzmann transport with three-phonon scattering and randomly sampled four-phonon processes, after a fit of force constants to given forces (18 atoms, 350 three-phonon q-points): 5.9 min on 16 vCPUs (AMD EPYC).", "Together these used 8.2 vCPU-hours."]}}